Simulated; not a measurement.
{"formula": "Ba4CaF10", "space_group": "I4/m", "property": "Bader charges", "method": {"name": "r²SCAN, with Bader's analysis of the density", "program": "our DFT code", "known_error": "In our tests on over 100 crystals, our DFT code's and VASP's mean charges of an element differed by 0.01 e in the median, and by about 0.3 e at most, in perchlorates, where our DFT code's match a calculation with all the electrons."}, "notes": ["A Bader charge is not an oxidation state: in a salt it's usually smaller, and in an alloy it also counts how the atoms share the space.", "Our own script averages the atoms' charges, and gives any maximum of the density on a bond between two like atoms of a non-metal or metalloid to those atoms.", "The remaining notes are on the crystal's structure and ground state.", "The gap of a halide in r²SCAN is typically 25 to 35% too narrow, by our tests."], "values": {"mean_charges_e": {"Ba": 1.71, "Ca": 1.72, "F": -0.86}, "mean_basin_volumes_Å3": {"Ba": 23.9, "Ca": 12.4, "F": 16.1}}, "structure": {"cell": {"a": 9.548, "c": 6.061}, "sites": [["Ba", "8h", 0.2044, 0.3981, 0], ["Ca", "2a", 0, 0, 0], ["F", "4d", 0, 0.5, 0.25], ["F", "16i", 0.0938, 0.1874, 0.2326]], "relaxed_in": "r²SCAN", "starting_structure": "a calculated one from the Alexandria database"}, "ground_state": {"method": "r²SCAN", "program": "our DFT code", "energy_above_hull_meV_per_atom": 31, "magnetic_order": "none"}, "notes_on_the_results": {"notes": ["The basins leave out 2% of the cell, where the density is under 0.001 electrons per bohr³."]}, "run_times": {"this_property": ["Our DFT code, r²SCAN single point with Bader charges (15 atoms, 160 k-points): 15 s on 4 vCPUs (AMD EPYC)."]}}